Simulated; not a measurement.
{"formula": "Rb2LiGaF6", "space_group": "R-3m", "property": "electric field gradients and quadrupole couplings", "method": {"name": "r²SCAN", "program": "dft", "known_error": "In our tests on 74 crystals, 83 quadrupole couplings of various elements lay typically 10% from the measured ones, and within 25% four times in five, though small ones can be far off."}, "notes": ["The gradients are for atoms at rest. Vzz is the tensor's principal value of largest size. A coupling is the size of eQVzz/h, for the isotope's tabulated quadrupole moment Q (Stone, IAEA, INDC(NDS)-0833, 2021). A site's number counts its element's sites in the structure's order.", "The remaining notes are on the crystal's structure and ground state.", "The gap of a halide in r²SCAN is typically 25 to 35% too narrow, by our tests."], "structure": {"cell": {"a": 5.839, "c": 28.397}, "sites": [["Rb", "6c", 0, 0, 0.1275], ["Rb", "6c", 0, 0, 0.2833], ["Li", "6c", 0, 0, 0.4039], ["Ga", "3a", 0, 0, 0], ["Ga", "3b", 0, 0, 0.5], ["F", "18h", 0.1481, 0.8519, 0.4593], ["F", "18h", 0.1559, 0.8441, 0.0381]], "relaxed_in": "r²SCAN", "starting_structure": "a measured one from the Crystallography Open Database"}, "values": {"sites": {"Rb1": {"Vzz_1e21_V_per_m2": 0.75, "asymmetry": 0.0, "isotope": "87Rb", "quadrupole_coupling_size_MHz": 2.43, "highest_NQR_line_MHz": 1.22}, "Rb2": {"Vzz_1e21_V_per_m2": 0.85, "asymmetry": 0.0, "isotope": "87Rb", "quadrupole_coupling_size_MHz": 2.73, "highest_NQR_line_MHz": 1.37}, "Li": {"Vzz_1e21_V_per_m2": 0.059, "asymmetry": 0.0, "isotope": "7Li", "quadrupole_coupling_size_MHz": 0.057, "highest_NQR_line_MHz": 0.028}, "Ga1": {"Vzz_1e21_V_per_m2": 0.82, "asymmetry": 0.0, "Vzz_axis": "along c", "isotope": "69Ga", "quadrupole_coupling_size_MHz": 3.39, "highest_NQR_line_MHz": 1.69}, "Ga2": {"Vzz_1e21_V_per_m2": -1.87, "asymmetry": 0.0, "Vzz_axis": "along c", "isotope": "69Ga", "quadrupole_coupling_size_MHz": 7.75, "highest_NQR_line_MHz": 3.87}, "F1": {"Vzz_1e21_V_per_m2": 7.77, "asymmetry": 0.22}, "F2": {"Vzz_1e21_V_per_m2": 9.53, "asymmetry": 0.02}}}, "ground_state": {"method": "r²SCAN", "program": "dft", "energy_above_hull_meV_per_atom": 0, "magnetic_order": "none"}, "notes_on_the_results": {"notes": ["By Löwdin's projections, Ga1's p orbital along the axis of Vzz holds 0.39 electrons, and the two across it 0.39 each on average; Ga2's p orbital along the axis of Vzz holds 0.41 electrons, and the two across it 0.40 each on average. These counts move charge from anions to cations, so they compare only between sites with like neighbours, and to about 0.03 electron. In our tests an imbalance of under 0.2 electron followed the gradient poorly."]}, "run_times": {"this_property": ["r²SCAN single point with electric field gradients (20 atoms, 196 k-points): 16 s on 4 vCPUs (AMD EPYC).", "r²SCAN single point (20 atoms, 196 k-points): 23 s on 4 vCPUs (AMD EPYC).", "Together these used 2.6 vCPU-minutes."]}}